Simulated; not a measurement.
{"formula": "K3Sm2ErS6", "space_group": "C2/m", "property": "electric field gradients and quadrupole couplings", "method": {"name": "r²SCAN+rVV10", "program": "our DFT code", "known_error": "In our tests on 74 crystals, 83 quadrupole couplings of various elements lay typically 10% from the measured ones, and within 25% four times in five, though small ones can be far off."}, "notes": ["The gradients are for atoms at rest. Vzz is the tensor's principal value of largest size. A coupling is the size of eQVzz/h, for the isotope's tabulated quadrupole moment Q (Stone, IAEA, INDC(NDS)-0833, 2021). A site's number counts its element's sites in the structure's order.", "Any hyperfine field from the 4f moments of Sm and Er is left out.", "The remaining notes are on the crystal's structure and ground state.", "Sm and Er are calculated as trivalent, with their 4f electrons held in the core, so those moments and levels are left out. Their PAW files are pslibrary's, regenerated with an added f projector that was set by agreement with VASP.", "Sm's empty 4f level may really lie below the conduction band, and narrow the gap.", "The gap in r²SCAN+rVV10 is usually too narrow, unless a real 4f level lies inside it."], "values": {"sites": {"K1": {"Vzz_1e21_V_per_m2": -1.76, "asymmetry": 0.1, "Vzz_axis": "at 43° to its shortest bond (to S)", "isotope": "39K", "quadrupole_coupling_size_MHz": 2.57, "highest_NQR_line_MHz": 1.28}, "K2": {"Vzz_1e21_V_per_m2": -1.71, "asymmetry": 0.02, "Vzz_axis": "at 43° to its shortest bond (to S)", "isotope": "39K", "quadrupole_coupling_size_MHz": 2.5, "highest_NQR_line_MHz": 1.25}, "Sm": {"Vzz_1e21_V_per_m2": null}, "Er": {"Vzz_1e21_V_per_m2": null}, "S1": {"Vzz_1e21_V_per_m2": 0.46, "asymmetry": 0.04, "isotope": "33S", "quadrupole_coupling_size_MHz": 0.764, "highest_NQR_line_MHz": 0.382}, "S2": {"Vzz_1e21_V_per_m2": 0.44, "asymmetry": 0.08, "isotope": "33S", "quadrupole_coupling_size_MHz": 0.747, "highest_NQR_line_MHz": 0.374}}}, "structure": {"cell": {"a": 7.043, "b": 12.201, "c": 7.644, "beta": 107.9}, "sites": [["K", "2a", 0, 0, 0], ["K", "4g", 0, 0.3322, 0], ["Sm", "4h", 0, 0.1665, 0.5], ["Er", "2d", 0, 0.5, 0.5], ["S", "4i", 0.2432, 0, 0.7064], ["S", "8j", 0.2316, 0.3371, 0.7062]], "relaxed_in": "r²SCAN+rVV10", "starting_structure": "a calculated one from the Alexandria database"}, "ground_state": {"method": "r²SCAN+rVV10", "program": "our DFT code", "energy_above_hull_meV_per_atom": 3, "magnetic_order_without_4f_moments": "none"}, "notes_on_the_results": {"notes": ["In 10²¹ V/m², Vzz comes out as +4.56 (asymmetry 0.00) at Sm and +2.73 (asymmetry 0.00) at Er. That isn't given as a value, since the 4f electrons are frozen as a round shell, which leaves out their own gradient."]}, "run_times": {"this_property": ["Our DFT code, r²SCAN+rVV10 single point with electric field gradients (12 atoms, 135 k-points): 13 s on 16 vCPUs (AMD EPYC)."]}}